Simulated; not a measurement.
{"material": "amorphous SiO₂/largely crystalline HfO₂ with an oxide layer of 50% Be and 50% Ra", "family": "dipole layers between amorphous silica and largely crystalline hafnia", "design": {"dopant": "Ra", "codopant": "Be", "share": 50}, "added_cations_1e14_per_cm2": {"Be": 3.63, "Ra": 3.63}, "method": "Learned potentials made this structure. NEP89 quenched the two films, and PET-MAD relaxed them, and then, with every mass set to 25 u, melted the middle of the stack at 5000 K, held it at 3200 K for 4.5 ps, cooled it to 1400 K in 9 ps and then to 100 K, and relaxed it. r²SCAN at 500 eV (PAW, Γ point, dipole correction) then relaxed it for up to 12 steps, towards 0.12 eV/Å. Atoms tagged 0 stayed where the potentials put them, and those tagged 2 moved as one body. The undoped stacks' and crystalline oxides' values were calculated beforehand in the DFT code, with the same PAW files. A threshold shift is the vacuum step of a blank, which is the same stack with a layer of HfO₂, less this stack's.", "check_against_measurements": "This method missed its check: for six elements, differences between mean shifts were 0.32 V off, where 0.25 was allowed and predicting no change gives 0.44. That supports a large change's direction, and not its size. The other quantities are unchecked. No measured shift was compared for Be. No measured shift was compared for Ra.", "limits": "There is no silicon channel, gate metal or fixed charge, and the layer was put at the interface by hand. The potentials have no explicit long-range electrostatics. PET-MAD's energies favour large dipoles more than r²SCAN's do, so it probably exaggerates differences between layers. The slab's free faces can set its gap. The melt's height is fixed by an assumed volume for each oxide, which the added thickness mostly repeats.", "note": "This is one small glass. Its step scatters from glass to glass by 0.6 to 1.2 V, depending on the layer, so only the mean of many is a prediction. A state's shares are as the DFT code divides it among the atoms, and another division would give other shares.", "zero_of_the_shifts": "The blank only adds HfO₂ to HfO₂, which should shift nothing, yet its vacuum step lies 0.26 ± 0.05 V from that of the stack with no layer, for an unknown cause. So the zero of these shifts is unsure by about that much, and those from the blank were mostly more negative than the measured ones.", "threshold_shift_of_all_cells_V": {"mean": -0.628, "standard_error": 0.077, "cells": 128, "mean_from_the_stack_with_no_layer": -0.363}, "r2SCAN": {"vacuum_step_hafnia_less_silica_eV": -1.826, "slab_gap_eV": 3.436, "highest_filled_state_shares": {"O": 0.94, "Si": 0.0, "Hf": 0.05, "Ra": 0.01, "Be": 0.0}, "lowest_empty_state_shares": {"O": 0.49, "Si": 0.0, "Hf": 0.49, "Ra": 0.01, "Be": 0.0}, "threshold_shift_V": 0.736, "largest_force_left_eV_per_angstrom": 0.364, "dopants": {"Be": {"effective_coordination_number": 3.3, "oxygen_bond_angstrom": 1.568, "share_of_its_oxygens_on_Si": 0.89, "share_of_its_oxygens_on_Hf": 0.22}, "Ra": {"effective_coordination_number": 5.59, "oxygen_bond_angstrom": 2.828, "share_of_its_oxygens_on_Si": 0.26, "share_of_its_oxygens_on_Hf": 0.84}}, "Si_O_Si_bridges": 41, "oxygens_on_one_Si": 14, "O_O_bonds": 0}, "structure_from_the_learned_potentials": {"cell_angstrom": [10.5, 10.5, 29.0], "elements": "O O O Si O O Si Si O O O O O O Si O O Si Si O O O Si O O Si Si Si Si O O O Si Si O O O O O O O O O Si O Si O O O O O O Si Si Si O Si O Si O Si O O Si O Si Si O O O O O O O Hf Hf O O O Hf O O O Hf O Hf Hf O O O O Hf O Hf O O Hf O Hf O Hf O O Hf O Hf O O O O O O Hf O O O O Hf Hf Hf O O O O O Hf O Hf O O O Hf Hf Hf O O Hf O Hf O O O O O Ra O O Ra O Be Ra O O Be Ra Be Be O O O", "tags": "0101010001001100011110011111000000101000011100110011001110000000111100112121111221111222211111112111122221221222211122112221111212112112212211211111111111111111", "positions_angstrom": [[1.491, 1.993, 8.855], [0.972, 1.144, 11.4], [9.067, 2.102, 5.349], [6.534, 0.746, 12.587], [9.126, 8.83, 7.507], [0.669, 1.346, 14.37], [10.117, 4.784, 8.231], [3.852, 3.66, 6.518], [1.049, 8.034, 7.574], [5.714, 8.656, 9.39], [8.272, 7.332, 5.507], [5.706, 0.946, 8.076], [7.636, 10.143, 9.776], [0.247, 10.108, 9.358], [5.2, 6.271, 7.133], [8.322, 10.027, 5.312], [3.523, 3.583, 8.078], [0.472, 1.196, 9.878], [3.414, 4.746, 13.61], [2.129, 4.212, 10.09], [7.374, 7.923, 11.304], [2.605, 4.09, 5.606], [10.39, 8.672, 8.51], [3.558, 7.969, 10.586], [3.139, 3.111, 13.254], [8.289, 2.418, 10.886], [6.642, 9.14, 10.567], [1.835, 5.064, 11.383], [1.323, 4.971, 5.98], [8.034, 4.657, 5.703], [4.728, 7.453, 6.127], [4.507, 6.543, 8.58], [7.152, 0.854, 8.827], [3.943, 8.838, 6.423], [1.336, 6.527, 10.96], [4.949, 4.838, 6.428], [0.63, 4.341, 12.265], [9.481, 3.463, 7.527], [6.614, 1.457, 5.63], [8.233, 0.871, 7.608], [0.058, 4.29, 5.241], [9.576, 1.98, 9.988], [3.264, 5.379, 12.142], [4.253, 8.013, 9.191], [1.112, 4.947, 7.609], [1.286, 8.006, 5.961], [8.442, 3.8, 11.655], [3.601, 2.218, 10.64], [4.82, 10.1, 5.996], [6.773, 6.34, 7.394], [10.003, 5.081, 9.851], [10.061, 7.901, 9.868], [9.26, 3.594, 5.91], [5.319, 1.043, 6.486], [2.758, 2.94, 9.367], [8.033, 8.138, 13.848], [3.793, 1.917, 12.244], [9.29, 6.03, 7.592], [9.034, 8.709, 5.882], [0.013, 8.662, 5.233], [8.076, 6.075, 6.51], [2.578, 8.879, 5.573], [1.52, 6.485, 5.484], [8.101, 0.973, 5.986], [5.899, 10.044, 11.715], [7.841, 9.516, 14.795], [8.645, 7.903, 12.309], [4.553, 5.043, 14.662], [3.565, 8.89, 8.002], [4.25, 2.17, 6.09], [5.387, 1.917, 12.687], [9.547, 9.237, 12.109], [6.898, 5.372, 23.061], [9.279, 9.997, 15.304], [4.186, 5.609, 23.16], [5.488, 8.253, 19.4], [9.396, 3.47, 19.008], [8.278, 4.739, 17.094], [3.642, 7.113, 19.374], [4.303, 1.706, 23.2], [8.21, 0.258, 23.202], [0.186, 8.767, 17.494], [6.417, 3.946, 19.675], [6.833, 10.307, 17.808], [7.922, 1.364, 12.097], [6.968, 7.3, 22.374], [1.404, 3.565, 21.591], [5.264, 7.322, 23.593], [10.484, 3.489, 23.18], [7.385, 8.544, 18.893], [6.135, 6.325, 18.993], [0.843, 3.3, 14.187], [1.514, 9.41, 14.75], [2.102, 8.324, 18.378], [8.363, 1.338, 20.825], [0.918, 7.556, 19.814], [9.56, 9.08, 22.996], [2.803, 4.011, 20.014], [4.323, 5.203, 19.348], [0.141, 1.675, 17.416], [9.775, 1.421, 19.318], [8.027, 8.057, 23.767], [8.313, 6.182, 21.229], [9.176, 5.109, 22.754], [5.693, 1.956, 21.767], [10.225, 3.682, 17.109], [2.717, 2.116, 22.118], [4.896, 5.396, 21.346], [0.506, 10.299, 19.803], [2.332, 5.022, 22.597], [2.981, 10.498, 23.36], [8.485, 9.013, 21.285], [6.388, 3.878, 21.612], [9.152, 6.802, 18.586], [3.32, 9.653, 20.946], [4.112, 4.458, 17.5], [10.259, 6.769, 23.24], [4.176, 8.936, 22.83], [1.304, 10.418, 12.985], [0.581, 10.443, 16.251], [4.633, 3.656, 23.675], [5.494, 0.017, 23.32], [8.021, 3.296, 22.659], [9.71, 3.808, 15.11], [8.778, 10.494, 18.353], [9.474, 8.64, 19.32], [1.678, 3.315, 16.041], [9.388, 1.801, 22.537], [0.821, 5.3, 17.368], [0.208, 0.352, 23.147], [4.873, 9.229, 17.826], [8.003, 5.297, 19.016], [6.83, 0.116, 21.694], [2.587, 5.166, 16.438], [2.039, 5.196, 14.406], [2.879, 7.35, 23.056], [1.69, 0.22, 21.627], [2.33, 10.14, 17.345], [1.296, 6.827, 21.848], [5.801, 8.77, 21.427], [0.383, 1.918, 21.026], [0.132, 5.14, 21.234], [0.838, 8.796, 21.963], [2.642, 7.199, 16.781], [9.62, 6.914, 15.923], [7.106, 2.193, 9.779], [6.981, 9.074, 16.078], [4.123, 8.982, 15.288], [9.403, 6.474, 11.997], [10.3, 6.533, 10.529], [6.57, 3.455, 15.503], [6.87, 0.137, 14.064], [1.423, 8.971, 11.622], [2.21, 7.806, 11.114], [3.872, 1.519, 18.656], [9.58, 4.779, 11.541], [0.032, 9.069, 10.917], [6.073, 0.14, 19.702], [6.003, 1.425, 17.026], [3.198, 0.549, 12.871]]}, "structure_after_r2SCAN": {"cell_angstrom": [10.5, 10.5, 29.0], "elements": "O O O Si O O Si Si O O O O O O Si O O Si Si O O O Si O O Si Si Si Si O O O Si Si O O O O O O O O O Si O Si O O O O O O Si Si Si O Si O Si O Si O O Si O Si Si O O O O O O O Hf Hf O O O Hf O O O Hf O Hf Hf O O O O Hf O Hf O O Hf O Hf O Hf O O Hf O Hf O O O O O O Hf O O O O Hf Hf Hf O O O O O Hf O Hf O O O Hf Hf Hf O O Hf O Hf O O O O O Ra O O Ra O Be Ra O O Be Ra Be Be O O O", "tags": "0101010001001100011110011111000000101000011100110011001110000000111100112121111221111222211111112111122221221222211122112221111212112112212211211111111111111111", "positions_angstrom": [[1.491, 1.993, 8.855], [1.201, 0.966, 11.301], [9.067, 2.102, 5.349], [6.712, 0.536, 12.588], [9.126, 8.83, 7.507], [0.324, 1.154, 13.834], [10.117, 4.784, 8.231], [3.852, 3.66, 6.518], [1.049, 8.034, 7.574], [5.63, 8.694, 9.365], [8.272, 7.332, 5.507], [5.706, 0.946, 8.076], [7.629, 10.071, 9.694], [0.274, 10.085, 9.277], [5.2, 6.271, 7.133], [8.322, 10.027, 5.312], [3.523, 3.583, 8.078], [0.548, 1.113, 9.866], [3.375, 4.528, 13.631], [2.257, 4.105, 10.191], [7.283, 7.642, 11.047], [2.605, 4.09, 5.606], [10.39, 8.672, 8.51], [3.441, 7.989, 10.566], [3.361, 2.964, 13.089], [8.357, 2.297, 10.906], [6.684, 9.017, 10.478], [1.814, 4.999, 11.41], [1.323, 4.971, 5.98], [8.034, 4.657, 5.703], [4.728, 7.453, 6.127], [4.507, 6.543, 8.58], [7.152, 0.854, 8.827], [3.943, 8.838, 6.423], [1.311, 6.431, 10.892], [4.949, 4.838, 6.428], [0.569, 4.26, 12.204], [9.481, 3.463, 7.527], [6.614, 1.457, 5.63], [8.233, 0.871, 7.608], [0.058, 4.29, 5.241], [9.657, 1.897, 10.03], [3.133, 5.416, 12.31], [4.198, 8.005, 9.197], [1.112, 4.947, 7.609], [1.286, 8.006, 5.961], [8.471, 3.679, 11.663], [3.758, 2.076, 10.525], [4.82, 10.1, 5.996], [6.773, 6.34, 7.394], [10.004, 4.996, 9.828], [10.066, 7.844, 9.839], [9.26, 3.594, 5.91], [5.319, 1.043, 6.486], [2.816, 2.86, 9.367], [7.817, 7.762, 13.682], [3.988, 1.758, 12.129], [9.29, 6.03, 7.592], [9.034, 8.709, 5.882], [0.013, 8.662, 5.233], [8.076, 6.075, 6.51], [2.578, 8.879, 5.573], [1.52, 6.485, 5.484], [8.101, 0.973, 5.986], [6.063, 9.828, 11.744], [7.819, 9.103, 14.683], [8.462, 7.641, 12.168], [4.485, 4.947, 14.68], [3.565, 8.89, 8.002], [4.25, 2.17, 6.09], [5.574, 1.724, 12.626], [9.251, 9.03, 12.009], [6.66, 4.56, 23.006], [9.292, 9.355, 15.251], [3.948, 4.798, 23.106], [5.326, 7.515, 19.296], [9.164, 2.711, 18.952], [7.996, 3.992, 17.088], [3.494, 6.338, 19.29], [4.065, 0.895, 23.145], [7.972, -0.554, 23.148], [0.001, 7.976, 17.454], [6.124, 3.156, 19.623], [6.595, 9.602, 17.68], [8.068, 1.174, 12.052], [6.73, 6.488, 22.319], [1.166, 2.754, 21.536], [5.027, 6.51, 23.538], [10.246, 2.678, 23.125], [7.207, 7.788, 18.728], [5.967, 5.564, 18.98], [0.51, 3.048, 14.012], [1.647, 9.386, 14.826], [1.906, 7.515, 18.398], [8.105, 0.549, 20.773], [0.729, 6.732, 19.8], [9.323, 8.268, 22.941], [2.609, 3.233, 19.972], [4.168, 4.415, 19.278], [-0.056, 0.97, 17.362], [9.508, 0.674, 19.255], [7.789, 7.246, 23.712], [8.075, 5.37, 21.174], [8.938, 4.297, 22.699], [5.456, 1.144, 21.712], [9.944, 2.991, 16.998], [2.479, 1.304, 22.063], [4.659, 4.585, 21.291], [0.159, 9.508, 19.802], [2.094, 4.21, 22.542], [2.743, 9.687, 23.305], [8.248, 8.201, 21.23], [6.15, 3.066, 21.557], [8.945, 6.021, 18.595], [3.07, 8.848, 20.898], [3.858, 3.708, 17.416], [10.022, 5.957, 23.185], [3.938, 8.124, 22.775], [1.492, 10.337, 12.984], [0.496, 9.696, 16.41], [4.396, 2.845, 23.62], [5.256, -0.795, 23.265], [7.783, 2.485, 22.604], [9.42, 3.482, 15.018], [8.549, 9.779, 18.236], [9.232, 7.892, 19.241], [1.305, 2.713, 15.87], [9.15, 0.989, 22.482], [0.535, 4.565, 17.42], [-0.029, -0.46, 23.092], [4.772, 8.432, 17.669], [7.822, 4.522, 19.014], [6.592, -0.695, 21.639], [2.268, 4.471, 16.472], [1.938, 4.69, 14.442], [2.642, 6.538, 23.001], [1.452, -0.592, 21.572], [2.116, 9.388, 17.632], [1.058, 6.015, 21.794], [5.563, 7.959, 21.372], [0.142, 1.122, 20.964], [-0.12, 4.321, 21.182], [0.6, 7.984, 21.908], [2.394, 6.475, 16.741], [9.098, 6.254, 15.907], [7.152, 2.144, 9.811], [6.839, 8.599, 15.871], [4.049, 7.935, 15.163], [9.358, 6.311, 11.882], [10.277, 6.45, 10.481], [6.115, 2.845, 15.57], [7.066, -0.063, 14.066], [1.243, 8.799, 11.749], [2.095, 7.747, 11.08], [3.721, 0.766, 18.758], [9.561, 4.687, 11.465], [-0.121, 8.912, 11.027], [5.841, -0.737, 19.655], [5.808, 0.783, 17.103], [3.38, 0.405, 12.763]]}, "run_times": ["melt and quench of 2 cells with the learned potential PET-MAD, 64 runs (160 atoms): 2,158 to 6,108 s each on 4 vCPUs (AMD EPYC, Intel Xeon).", "r²SCAN relaxation, 128 runs (160 atoms): 242 to 1,417 s each on 16 vCPUs (AMD EPYC, Intel Xeon).", "HSE06 single point, 4 runs (160 atoms): 644 to 973 s each on 16 vCPUs (AMD EPYC, Intel Xeon)."]}